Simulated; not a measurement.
{"formula": "Ca3LaIn4", "space_group": "R-3m", "property": "relaxed structure and formation energy", "method": {"name": "r²SCAN", "program": "dft", "known_error": "On alloys and other crystals with few anions or none in our tests, it missed measured formation enthalpies by 0.05 eV per atom and volumes by 1.5% on average. Its competing phases and elements may have used one too. Put on one zero, their energies agreed within 0.13 meV per atom in nine of ten, but about one magnetic run in fifty ended in another state."}, "notes": ["A learned potential took the relaxation's first steps, and DFT finished it. No distortion of lower symmetry was looked for, except any that an order of spins or orbitals brings, so the crystal may be unstable against one.", "The hull is built from a list of measured and predicted phases of these elements, in the same method. Most of those were relaxed by a learned potential and then loosely by DFT, which in a few left the potential's cell as it was.", "The states at the Fermi level are averaged over about 0.1 eV.", "A label such as Ca1 counts that element's sites, in the structure's order.", "The formation energy is relative to fcc Ca, double hcp La and tetragonal In.", "Our list of phases has no other structure of this formula, so none was compared."], "values": {"formation_energy_eV_per_atom": -0.597, "energy_above_hull_meV_per_atom": 7, "cohesive_energy_eV_per_atom": 3.07, "band_gap_eV": 0.0, "states_at_fermi_level_per_eV_per_atom": 0.54, "unenhanced_sommerfeld_coefficient_mJ_per_K2_per_mol_of_atoms": 1.26, "density_g_per_cm3": 5.13, "volume_Å3_per_atom": 29.09, "magnetic_order": "none", "dimensions_of_bonding": 3, "is_polar": false, "nearest_neighbours_Å": {"Ca–In": 3.31, "La–In": 3.36}, "neighbours": {"Ca1": "8 In (2 at 3.33 and 6 at 3.34 Å) and 6 Ca at 3.85 Å", "Ca2": "8 In at 3.31 to 3.45 Å, 3 Ca at 3.85 Å and 3 La at 3.90 Å", "La": "8 In (6 at 3.36 and 2 at 3.39 Å) and 6 Ca at 3.90 Å", "In1": "5 Ca (1 at 3.33, 3 at 3.35 and 1 at 3.45 Å) and 3 La at 3.36 Å", "In2": "7 Ca (1 at 3.31 and 6 at 3.34 Å) and 1 La at 3.39 Å"}, "shortest_distances_of_other_pairs_Å": {"In–In": 3.85}, "lowest_mixture_of_other_formulas": [{"formula": "CaIn", "space_group": "I4/mmm", "share_of_atoms": 0.75, "formation_energy_eV_per_atom": -0.586, "structure_is_from": "the Materials Project"}, {"formula": "LaIn", "space_group": "I4/mmm", "share_of_atoms": 0.25, "formation_energy_eV_per_atom": -0.66, "structure_is_from": "our own calculations"}], "energy_above_that_mixture_meV_per_atom": 7}, "structure": {"cell": {"a": 5.467, "c": 26.972}, "sites": [["Ca", "3a", 0, 0, 0], ["Ca", "6c", 0, 0, 0.2516], ["La", "3b", 0, 0, 0.5], ["In", "6c", 0, 0, 0.1235], ["In", "6c", 0, 0, 0.3742]], "relaxed_in": "r²SCAN", "before_relaxation": {"source": "a calculated one from the Alexandria database", "space_group": "R-3m", "cell": {"a": 5.492, "c": 27.016}, "sites": [["Ca", "3a", 0, 0, 0], ["Ca", "6c", 0, 0, 0.2514], ["La", "3b", 0, 0, 0.5], ["In", "6c", 0, 0, 0.1241], ["In", "6c", 0, 0, 0.3744]]}}, "notes_on_the_results": {"notes": ["The relaxed crystal is itself among the listed phases, one from Alexandria.", "No moments survive from a start with parallel spins."]}, "run_times": {"relaxation_and_ground_state": ["The learned potential PET-MAD, first guess at the structure, which DFT may not use (8 atoms): 14 s on 4 vCPUs (Intel Xeon).", "r²SCAN single point, 4 runs (8 atoms): from 11 s (196 k-points, light settings) to 22 s (500 k-points) on 4 vCPUs (AMD EPYC), summing to 63 s.", "r²SCAN relaxation (8 atoms, 196 k-points, 4 steps): 13 s on 16 vCPUs (AMD EPYC).", "r²SCAN single point with band energies (8 atoms, 196 k-points, bands at 98 k-points): 9 s on 16 vCPUs (AMD EPYC).", "Together these used 11 vCPU-minutes."]}}